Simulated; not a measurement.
{"formula": "CeAcB12", "space_group": "P4/mmm", "property": "Bader charges", "method": {"name": "r²SCAN, with Bader's analysis of the density", "program": "our DFT code", "known_error": "In our tests on over 100 crystals, our DFT code's and VASP's mean charges of an element differed by 0.01 e in the median, and by about 0.3 e at most, in perchlorates, where our DFT code's match a calculation with all the electrons."}, "notes": ["Sites are numbered by element in the order of the structure's list, and are given only where an element's atoms differ by 0.05 e or more.", "A Bader charge is not an oxidation state: in a salt it's usually smaller, and in an alloy it also counts how the atoms share the space.", "Our own script averages the atoms' charges, and gives any maximum of the density on a bond between two like atoms of a non-metal or metalloid to those atoms.", "Electrons between the atoms, as in an electride, count as an atom's unless the density has a maximum there.", "The values leave out spin–orbit coupling.", "The remaining notes are on the crystal's structure and ground state.", "r²SCAN leaves the 4f electron of trivalent Ce at the Fermi level, which can make an insulator a metal. A partly filled 4f shell has several states in r²SCAN, and a calculation can end in one that is up to 0.1 eV per atom above the lowest.", "r²SCAN can give a metal moments that are too large, or that the real one lacks, and can choose the wrong order."], "caution": "The crystal's structure or ground state is in some doubt; see the notes after the results.", "structure": {"cell": {"a": 4.17, "c": 8.341}, "sites": [["Ce", "1a", 0, 0, 0], ["Ac", "1b", 0, 0, 0.5], ["B", "2h", 0.5, 0.5, 0.0989], ["B", "2h", 0.5, 0.5, 0.3986], ["B", "8t", 0.2003, 0.5, 0.2476]], "relaxed_in": "r²SCAN", "starting_structure": "a calculated one from the Alexandria database"}, "values": {"mean_charges_e": {"Ce": 1.73, "Ac": 1.91, "B": -0.3}, "charges_of_unlike_sites_e": {"B1": -0.27, "B2": -0.33, "B3": -0.3}, "mean_basin_volumes_Å3": {"Ce": 19.4, "Ac": 21.4, "B": 8.7}}, "ground_state": {"method": "r²SCAN", "program": "our DFT code", "energy_above_hull_meV_per_atom": 0, "magnetic_order": "antiferromagnetic", "kind_of_order_is_decided_in_this_method": false}, "notes_on_the_results": {"notes": ["The remaining notes are on the crystal's structure and ground state.", "The magnetic order is undecided, since the states that were compared may fill their orbitals differently."]}, "run_times": {"this_property": ["Our DFT code, r²SCAN single point with Bader charges (28 atoms, 300 k-points, spin-polarised): 1.7 min on 16 vCPUs (Intel Xeon)."]}}